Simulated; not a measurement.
{"formula": "Ba2Pb(AsO4)2", "space_group": "R-3m", "property": "orbital make-up of the electronic states", "method": {"name": "r²SCAN, with Löwdin's projections of the states", "program": "our DFT code", "known_error": "In our tests on 61 crystals, our DFT code and VASP agreed within 0.05 eV on a centre and 1 point on a share nine times in ten, but another choice of orbitals often changes a share by 10 to 60% of itself, and typically moves a centre by 0.1 eV, or by 0.3 for an early metal's d and 0.7 for a metal's p."}, "notes": ["Our DFT code projects the states on free atoms' orbitals, made orthogonal by Löwdin's method, and our own script averages over energy, so counts and shares are approximate.", "A shell's centre is the mean energy of the middle 80% of its filled states, over all its element's atoms, and its marks are the means around their 10% and 90% points. Its count includes its share of the bonds, so a formally empty shell has one too.", "What a shell has below the lowest energy that is counted, as in the 2s bands of N, O and F, is left out, so its count can be short.", "Energies are from the valence-band top, and states are counted down to −12 eV, or −17 for Ba 5p, Pb 6s and As 4s. A shell may have gaps between its marks, so its centre is a mean and needn't be a level. Weight in a distant band can pull a mark far out, and the centre too.", "The shares of the highest filled and the lowest empty state are means over any states that are degenerate with them. Those within 0.3 eV can differ, since a flatter band nearby can outweigh that state.", "The rest of the states lies in shells that aren't named, such as most elements' outer s, or in no orbital, as between the atoms. Most metals' empty p shells aren't projected on, so their neighbours' counts and shares take in part of that weight.", "The empty d shell of Ba is projected on for the shares, and not for the counts.", "The d shell of Ba is wide enough to take in part of the neighbours' states, so its weight in the filled states can be too high.", "These states are calculated without spin–orbit coupling, which would split Ba 5p and Pb 6p.", "The remaining notes are on the crystal's structure and ground state.", "The gap in r²SCAN is typically 20 to 30% too narrow, by our tests.", "With spin–orbit coupling a gap in r²SCAN is usually too narrow, so it needn't be nearer the real one than the gap without."], "structure": {"cell": {"a": 5.744, "c": 21.023}, "sites": [["Ba", "6c", 0, 0, 0.2051], ["Pb", "3a", 0, 0, 0], ["As", "6c", 0, 0, 0.4037], ["O", "6c", 0, 0, 0.3243], ["O", "18h", 0.1608, 0.8392, 0.5687]], "relaxed_in": "r²SCAN", "starting_structure": "a calculated one, made by putting other elements into a structure from the Materials Project or the Crystallography Open Database and relaxing it with the learned potential PET-OMat"}, "values": {"filled_shells": {"Ba 5p": {"electrons_per_atom": 5.9, "centre_eV": -10.47, "lower_mark_eV": -10.9, "upper_mark_eV": -8.8}, "Pb 6s": {"electrons_per_atom": 1.9, "centre_eV": -5.2, "lower_mark_eV": -6.8, "upper_mark_eV": -0.4}, "Pb 6p": {"electrons_per_atom": 0.8, "centre_eV": -2.51, "lower_mark_eV": -5.1, "upper_mark_eV": -1.5}, "As 4s": {"electrons_per_atom": 0.5, "centre_eV": -7.66, "lower_mark_eV": -9.0, "upper_mark_eV": -7.1}, "As 4p": {"electrons_per_atom": 1.2, "centre_eV": -4.23, "lower_mark_eV": -5.0, "upper_mark_eV": -3.3}, "O 2p": {"electrons_per_atom": 5.1, "centre_eV": -2.02, "lower_mark_eV": -5.3, "upper_mark_eV": -0.6}}, "shares_within_0.3_eV_of_the_valence_band_top_percent": {"O 2p": 83, "Pb 6s": 14, "the rest": 2}, "shares_within_0.3_eV_of_the_conduction_band_bottom_percent": {"Pb 6p": 62, "O 2p": 12, "Ba 5d": 9, "As 4s": 2, "the rest": 14}, "shares_of_the_highest_filled_state_percent": {"O 2p": 82, "Pb 6s": 16, "the rest": 2}, "shares_of_the_lowest_empty_state_percent": {"Pb 6p": 66, "Ba 5d": 10, "O 2p": 9, "As 4s": 2, "the rest": 14}}, "ground_state": {"method": "r²SCAN", "program": "our DFT code", "energy_above_hull_meV_per_atom": 11, "magnetic_order": "none"}, "notes_on_the_results": {"notes": ["The highest energy at which Ba 5p holds most of the states is −10.04 eV, and the next band begins 1.65 eV above that."]}, "run_times": {"this_property": ["Our DFT code, r²SCAN single point with density of states, 2 runs (13 atoms, 5×5×5 k-mesh, 12×12×12 k-mesh for the density of states): 11 to 22 s each on 16 vCPUs.", "Of these, the runs added for the analysis of the shells (methods run: r²SCAN) used 5.9 vCPU-minutes.", "Of these, the runs added for the analysis of the band edges (methods run: r²SCAN) used 2.9 vCPU-minutes.", "A calculation may also rest on runs that weren't added for it."]}}